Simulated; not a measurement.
{"formula": "TaC", "space_group": "Fm-3m", "property": "the elastic constants, and the bulk, shear and Young's moduli", "method": {"name": "small strains, starting from the crystal as relaxed in vdW-DF3-opt2", "program": "VASP 6.6.1", "run_in": "vdW-DF3-opt2", "as_run": ["VASP strained the relaxed crystal, in vdW-DF3-opt2."], "in_general": "The cell is strained slightly along each independent direction, its atoms are relaxed, and the elastic constants are read from the stresses, in the ground state's own method and magnetic order. The moduli are Hill's means for a dense polycrystal at 0 K. They say how a perfect crystal gives at first, and nothing of when it yields or breaks. Our DFT code, VASP or ABINIT gives the forces and stresses, and our own scripts fit the constants to them. Outside our DFT code they also relax the atoms, and they correct VASP's stress for its cutoff."}, "notes": ["VASP strained the relaxed crystal, in vdW-DF3-opt2."], "structure": {"cell": {"a": 4.459}, "sites": [["Ta", "4a", 0, 0, 0], ["C", "4b", 0.5, 0.5, 0.5]], "relaxed_in": "vdW-DF3-opt2", "starting_structure": "a measured one from the Crystallography Open Database"}, "values": {"bulk_modulus_in_GPa": 336, "shear_modulus_in_GPa": 225, "Young's_modulus_in_GPa": 552}, "notes_on_the_results": {"notes": ["Elastic constants in GPa (atoms relaxed under strains of about 2%): C₁₁ = 759, C₁₂ = 125, C₄₄ = 178.", "A polycrystal, by Hill's mean: bulk modulus 336 GPa, shear modulus 225 GPa, Young's modulus 552 GPa, Poisson's ratio 0.23."]}, "run_times": {"this_calculation": ["The learned potential PET-OMat, finite-difference Hessian to precondition DFT's relaxation, 2 runs (2 atoms): 1 s each on 4 vCPUs (AMD EPYC).", "VASP, vdW-DF3-opt2 relaxation in a fixed cell for the elastic constants, 2 runs (2 atoms, 26×26×26 k-mesh, 1 step): 82 to 83 s each on 16 vCPUs (AMD EPYC).", "Together these used 44 vCPU-minutes."]}}